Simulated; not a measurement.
{"formula": "Fe2PdPt", "space_group": "Cmmm", "property": "plasma frequency and Fermi velocity", "method": {"name": "r²SCAN", "program": "The DFT code and BoltzTraP2 26.3.1", "known_error": "In our tests on 28 metals, its plasma frequencies missed the measured ones by 13% in the median and were mostly too high, most of all in the magnets Fe and FeSn, at 1.7 and 2.6 times the measured."}, "notes": ["BoltzTraP2 interpolated the bands from 553 irreducible k-points. The sums over the Fermi surface are at 300 K, without spin–orbit coupling. The plasma frequency is Drude's, unscreened. All electrons are taken to have one mean free path λ, which isn't calculated. Correlations that make electrons heavier are left out.", "These are the figures of the magnetic order that is given, and can change much with that order.", "The remaining notes are on the crystal's structure and ground state.", "r²SCAN can give a metal moments that are too large, or that the real one lacks, and can choose the wrong order."], "values": {"plasma_frequency_eV": 6.31, "rms_fermi_velocity_1e5_m_per_s": 6.0, "resistivity_times_mean_free_path_1e-16_ohm_m2": 9.0, "lowest_plasma_frequency_eV": 5.94, "highest_plasma_frequency_eV": 6.68, "resistivity_times_mean_free_path_along_best_axis_1e-16_ohm_m2": 7.44, "resistivity_times_mean_free_path_along_worst_axis_1e-16_ohm_m2": 10.8, "spin_polarisation_of_current_percent": 41}, "structure": {"cell": {"a": 5.457, "b": 7.42, "c": 2.727}, "sites": [["Fe", "4e", 0.25, 0.25, 0], ["Pd", "2c", 0.5, 0, 0.5], ["Pt", "2d", 0, 0, 0.5]], "relaxed_in": "r²SCAN", "starting_structure": "a calculated one from the Alexandria database"}, "ground_state": {"method": "r²SCAN", "program": "dft", "energy_above_hull_meV_per_atom": 0, "magnetic_order": "ferromagnetic"}, "notes_on_the_results": {"notes": ["The plasma frequency is 6.68 eV along c, 6.30 along b and 5.94 along a, with a root mean square of 6.31.", "The resistivity times λ is 7.44 × 10⁻¹⁶ Ω m² along c, 9.39 along a and 10.8 along b, with a harmonic mean of 9.00.", "The mean plasma frequency is 5.29 eV for the majority spin and 3.44 eV for the minority spin, which add in squares. In these sums the two spins have 0.12 and 0.47 states per eV and atom, with root-mean-square velocities of 11.3 and 3.65 × 10⁵ m/s. With one relaxation time, the current's spin polarisation is 41%, in favour of the majority spin."]}, "run_times": {"this_property": ["r²SCAN single point with band energies, 3 runs (4 atoms, 3,744 k-points, spin-polarised): from 16 s (bands at 320 k-points) to 23 s (bands at 553 k-points) on 16 vCPUs (AMD EPYC), summing to 56 s.", "BoltzTraP2, band interpolation and Boltzmann transport, 2 runs (4 atoms, 10 bands): 16 s (235 irreducible k-points) and 17 s (553 irreducible k-points) on 4 vCPUs (AMD EPYC).", "Together these used 17 vCPU-minutes."]}}